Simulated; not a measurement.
{"formula": "C10H8N2O7P2Sn3", "space_group": "P-1", "property": "band gap", "method": {"name": "HSE06, without phonons or spin–orbit coupling, but for the values that name the coupling", "program": "dft", "known_error": "In our tests on 150 semiconductors to which it gave 1 to 4 eV, HSE06 missed the measured gap by 0.3 eV on average, and was up to about 1 eV too narrow in ionic ones."}, "notes": ["The change that spin–orbit coupling makes to the gap is from HSE06 made self-consistent with it.", "Coordinates of k are in the reciprocal axes of the conventional cell."], "values": {"band_gap_eV": 2.69, "gap_type": "indirect", "valence_top_at": "zone-boundary point k = (0, 0.5, 0)", "conduction_bottom_at": "zone-boundary point k = (0.5, −0.5, 0)", "least_direct_gap_eV": 2.86, "least_direct_gap_at": "Γ", "band_gap_with_spin_orbit_eV": 2.69, "least_direct_gap_with_spin_orbit_eV": 2.86}, "structure": {"cell": {"a": 6.977, "b": 9.885, "c": 12.613, "alpha": 104.8, "beta": 90.34, "gamma": 110.47}, "sites": [["N", "2i", 0.0273, 0.2929, 0.3637], ["N", "2i", 0.2233, 0.2874, 0.9054], ["H", "2i", 0.0587, 0.3964, 0.6466], ["H", "2i", 0.1318, 0.2989, 0.0616], ["H", "2i", 0.2036, 0.5738, 0.1115], ["H", "2i", 0.2373, 0.6715, 0.6691], ["H", "2i", 0.3056, 0.2761, 0.3979], ["H", "2i", 0.3249, 0.2977, 0.7532], ["H", "2i", 0.402, 0.5719, 0.7896], ["H", "2i", 0.5102, 0.5469, 0.4154], ["Sn", "2i", 0.1427, 0.9768, 0.6109], ["Sn", "2i", 0.1482, 0.0121, 0.8904], ["Sn", "2i", 0.3984, 0.0149, 0.2445], ["C", "2i", 0.028, 0.5345, 0.3629], ["C", "2i", 0.0718, 0.6178, 0.6493], ["C", "2i", 0.1912, 0.3633, 1.0032], ["C", "2i", 0.2315, 0.3524, 0.3866], ["C", "2i", 0.2313, 0.5163, 0.031], ["C", "2i", 0.2412, 0.5974, 0.3879], ["C", "2i", 0.2961, 0.3622, 0.8308], ["C", "2i", 0.3076, 0.5952, 0.954], ["C", "2i", 0.3444, 0.5027, 0.3975], ["C", "2i", 0.3395, 0.5151, 0.8517], ["P", "2i", 0.3645, 0.7953, 0.9855], ["P", "2i", 0.3777, 0.7979, 0.4175], ["O", "2i", 0.2506, 0.8183, 0.8925], ["O", "2i", 0.2828, 0.8484, 0.3328], ["O", "2i", 0.2886, 0.8368, 0.0983], ["O", "2i", 0.3234, 0.0212, 0.7571], ["O", "2i", 0.334, 0.8622, 0.5355], ["O", "2i", 0.4022, 0.1285, 0.014], ["O", "2i", 0.3951, 0.1778, 0.5856]], "relaxed_in": "r²SCAN+rVV10", "starting_structure": "a measured one from the Crystallography Open Database"}, "ground_state": {"method": "r²SCAN+rVV10", "program": "dft", "energy_above_hull_meV_per_atom": 174, "band_gap_eV": 2.01, "band_gap_with_spin_orbit_eV": 2.01, "magnetic_order": "none"}, "run_times": {"this_property": ["HSE06 single point with band energies (64 atoms, 12 k-points, bands at 6 k-points): 36 s on 32 vCPUs (AMD EPYC).", "HSE06 single point with band energies (64 atoms, 6 k-points, bands at 2 k-points): 32 s on 16 vCPUs (AMD EPYC).", "HSE06+SOC single point with band energies (64 atoms, 6 k-points, bands at 2 k-points): 2.3 min on 32 vCPUs (AMD EPYC).", "Together these used 1.7 vCPU-hours."]}}